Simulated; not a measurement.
{"formula": "Ba4AuI2Br", "space_group": "P2/m", "property": "plasma frequency and Fermi velocity", "method": {"name": "r²SCAN+rVV10", "program": "The DFT code and BoltzTraP2 26.3.1", "known_error": "In our tests on 28 metals, its plasma frequencies missed the measured ones by 13% in the median and were mostly too high, most of all in the magnets Fe and FeSn, at 1.7 and 2.6 times the measured."}, "notes": ["BoltzTraP2 interpolated the bands from 251 irreducible k-points. The sums over the Fermi surface are at 300 K, without spin–orbit coupling. The plasma frequency is Drude's, unscreened. All electrons are taken to have one mean free path λ, which isn't calculated. Correlations that make electrons heavier are left out.", "These are the figures of the magnetic order that is given, and can change much with that order.", "The remaining notes are on the crystal's structure and ground state.", "Without a U, r²SCAN+rVV10 can turn an insulating oxide or halide with moments into a metal.", "r²SCAN+rVV10 can give a metal moments that are too large, or that the real one lacks, and can choose the wrong order."], "structure": {"cell": {"a": 8.333, "b": 4.682, "c": 8.698, "beta": 107.68}, "sites": [["Ba", "2m", 0.246, 0, 0.7747], ["Ba", "2n", 0.226, 0.5, 0.216], ["Au", "1a", 0, 0, 0], ["I", "1f", 0, 0.5, 0.5], ["I", "1g", 0.5, 0, 0.5], ["Br", "1e", 0.5, 0.5, 0]], "relaxed_in": "r²SCAN+rVV10", "starting_structure": "a calculated one from the Alexandria database"}, "values": {"plasma_frequency_eV": 1.85, "rms_fermi_velocity_1e5_m_per_s": 3.17, "resistivity_times_mean_free_path_1e-16_ohm_m2": 48.5, "lowest_plasma_frequency_eV": 1.54, "highest_plasma_frequency_eV": 2.17, "resistivity_times_mean_free_path_along_best_axis_1e-16_ohm_m2": 37.6, "resistivity_times_mean_free_path_along_worst_axis_1e-16_ohm_m2": 63.1}, "ground_state": {"method": "r²SCAN+rVV10", "program": "dft", "energy_above_hull_meV_per_atom": 28, "magnetic_order": "antiferromagnetic"}, "notes_on_the_results": {"notes": ["The plasma frequency is 2.17 eV along b, 1.80 at 15° from the normal to the ab plane and 1.54 at 15° from a, with a root mean square of 1.85. On their own k-mesh, these sums have 0.53 states per eV and atom at the Fermi level.", "The resistivity times λ is 37.6 × 10⁻¹⁶ Ω m² along b, 51.3 at 7° from the normal to the ab plane and 63.1 at 7° from a, with a harmonic mean of 48.5."]}, "run_times": {"this_property": ["r²SCAN+rVV10 single point with band energies, 5 runs (16 atoms, 135 k-points, spin-polarised): from 54 s (bands at 40 k-points) to 4.8 min (bands at 320 k-points) on 16 vCPUs (Intel Xeon), summing to 16 min.", "BoltzTraP2, band interpolation and Boltzmann transport, 3 runs (16 atoms): from 3 s (12 bands, 40 irreducible k-points) to 3 s (14 bands, 251 irreducible k-points) on 4 vCPUs (AMD EPYC), summing to 9 s.", "Together these used 4.4 vCPU-hours."]}}